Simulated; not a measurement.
{"film": "amorphous In–Ga–Zn oxide (In:Ga:Zn = 5:1:3)", "defect": "an oxygen vacancy", "method": "Plane-wave PAW DFT in VASP 6.6.1, with the potentials In_d, Ga_d_GW, Zn, O and H, at 450 eV, in a periodic amorphous cell of about 72 metal atoms, made self-consistent at the one k-point (¼, ¼, ¼). Each run begins with a rough one in PBEsol, which in a charged cell gives a BRMIX warning, as it starts from neutral atoms. Every run is a single point at a structure that r²SCAN relaxed in our DFT code, in a cell that a learned potential had quenched. A defect's structure is a minimum from a search about one site. It needn't be the lowest there, nor its charge the stable one. The cell has one defect for about 100 O, and a uniform background cancels any charge. Its O are matched to the perfect film's by the least movement, which also names any vacant site, and a distance from the defect is from the nearest of that site and its H. The O K edge is the absorption of X-rays by one O's 1s electron, in the dipole approximation, as the mean of three polarisations. The cell is made self-consistent, without spin, with a whole 1s electron or half of one taken from that O and from the cell, in the meta-GGA r²SCAN or LAK. With that density held, the empty levels are found at four special k-points. A line's energy is its level, plus the cost in total energy of the whole hole in the same functional, plus one constant for each method, which puts crystalline ZnO's highest peak at 537.6 eV, the median of seven published spectra, which span 1.1 eV. Lines are Gaussians, 1 eV wide at half height, and there are no vibrations or excitations of a second electron. Everything is for 528 to 548 eV. The edge is where the cross-section first reaches 0.25 Mb, the mean energy is weighted by it, and a peak is a maximum that stands out by 3% of the highest. An initial-state shift is the depth of r²SCAN's 1s level with no hole, less the mean in the perfect cell. For that, the levels of the half of the atoms that lie furthest from the defect are aligned with the perfect cell's. The O is the hydroxyl's, or at a vacancy the one within 4 Å whose level the vacancy changes most, up or down. It's compared with the O at the same site of the perfect film. A film's spectrum would be the mean over all its O. In, Ga and Zn count as bonded to O within 2.65, 2.35 and 2.5 Å, and to H within 2.45, 2.2 and 2.25, and H to O within 1.3.", "film's_making": "The film is modelled by 6 cubic, periodic and stoichiometric cells of 168 atoms, with no surface and no hydrogen of their own. A learned potential cooled each from a melt, at 10 K/ps from 1,900 to 700 K, at no pressure. 2 more of this film's cells were dropped for beginning to crystallise. r²SCAN relaxed the cells to zero pressure, though a cube keeps a shear stress of about 1 GPa, and aged them: it put a vacancy (neutral, and +2) or a proton at each O, or a hydride beside each metal atom, relaxed, undid that and relaxed again, and kept any form that was over 0.04 eV lower with no O–O or metal–metal bond. A wider search can still find lower ones. A sputtered or ALD film isn't made so, and its structure may differ.", "known_errors": "At three sites in r²SCAN with a whole hole, a 3×3×3 mesh in place of the four k-points changed the cross-section by 1% on average, and moved the edge and peaks by at most 0.1 eV, though a faint peak can come or go. No larger cell was tried, and no second code has repeated a spectrum.", "lab_check": "Six measured peaks of crystalline β-Ga₂O₃, In₂O₃ and Mg(OH)₂ were compared with our nearest ones. On the scale that we had fixed beforehand, from the highest peaks of ZnO and MgO, r²SCAN's with a whole hole were 1.0 eV off on average, or 30% of the peaks' spacing, which misses our bar of 15%. That matched different peaks of MgO, so after seeing the spectra we set the scale here on ZnO alone. On it the miss is 0.5 eV (15%) with a whole hole in either functional, which is no fresh test. Half a hole does as well on the oxides, but gives no separate first peak in the hydroxide. The heights weren't checked, and we found no measured spectrum of a film like these or of a defect.", "series": "O K edges: oxygen vacancies in amorphous In–Ga–Zn oxide (In:Ga:Zn = 5:1:3)", "cell": {"name": "cell 1, site 163", "atoms_with_no_defect": "In40 Ga8 Zn24 O96", "side_Å": 12.89, "film's_density_g/cm³": 6.31}, "charge": "0", "metals_about_the_vacant_site_in_the_perfect_film": "In2Zn", "atoms_within_4_Å_of_the_defect_or_described_below,_by_their_numbers_in_this_cell,_xyz_in_Å": "the vacant site: 0.00 0.00 0.00; In 20: 0.60 -1.18 -0.27; In 3: -1.11 0.87 -1.51; Zn 57: 0.81 1.92 0.81; O 73: 1.54 -1.43 1.67; O 136: -0.40 2.61 -0.54; O 127: -1.14 1.08 2.27; O 121: 2.49 1.25 -0.22; O 146: 1.71 -1.26 -2.17; O 128: -2.05 -1.05 -2.09; In 18: 0.43 -0.16 3.15; O 124: -0.59 -3.14 -0.43; O 152: -2.98 1.23 -0.33; Zn 66: -1.52 -2.65 1.17; O 130: 0.44 1.32 -3.03; O 100: 1.89 1.35 2.44; O 119: -1.11 -1.63 2.87; O 99: -3.12 -1.44 0.92; Zn 69: -2.23 3.01 0.12; In 14: 3.47 0.19 1.44; In 19: -2.81 -0.30 2.69", "about_this_form": ["In r²SCAN this form's highest filled level lies 0.3 to 0.7 eV under the conduction edge. "], "O": "atom 127", "is": "the most changed O within 4 Å", "neighbours_(and_how_many_O_each_metal_has)": "Ga at 1.82 Å (4 O), In at 2.18 Å (6 O), In at 2.21 Å (6 O)", "from_the_defect_Å": 2.76, "in_the_perfect_film": "Ga at 1.80 Å (4 O), In at 2.15 Å (6 O), In at 2.19 Å (6 O)", "moved_from_there_Å": 0.09, "initial-state_shift_in_r²SCAN_eV": 0.15, "of_which_the_change_from_the_perfect_film_eV": 0.31, "absorption_in_the_perfect_film": {"cross-section_in_Mb_at_every_0.5_eV_from_528_eV": {"r²SCAN, whole hole": "0.00 0.00 0.00 0.00 0.00 0.01 0.04 0.11 0.21 0.41 0.75 1.12 1.32 1.21 0.94 0.68 0.59 0.64 0.71 0.73 0.70 0.71 0.69 0.64 0.50 0.39 0.35 0.33 0.33 0.33 0.30 0.28 0.29 0.29 0.31 0.32 0.31 0.31 0.33 0.34 0.38", "r²SCAN, half a hole": "0.00 0.00 0.00 0.00 0.01 0.04 0.07 0.13 0.21 0.36 0.59 0.90 1.26 1.38 1.12 0.88 0.80 0.83 0.86 0.85 0.88 0.90 0.96 0.86 0.66 0.54 0.46 0.44 0.44 0.40 0.34 0.32 0.32 0.34 0.37 0.36 0.34 0.35 0.36 0.39 0.41", "LAK, whole hole": "0.00 0.00 0.00 0.00 0.00 0.01 0.05 0.11 0.22 0.41 0.73 1.09 1.31 1.22 0.93 0.65 0.55 0.60 0.69 0.71 0.67 0.67 0.65 0.62 0.50 0.38 0.34 0.32 0.32 0.33 0.30 0.28 0.28 0.28 0.30 0.32 0.30 0.31 0.33 0.35 0.38"}, "peaks_in_eV_(and_Mb)": {"r²SCAN, whole hole": "534.0 (1.32), 537.3 (0.73)", "r²SCAN, half a hole": "534.4 (1.40), 539.0 (0.96)", "LAK, whole hole": "534.1 (1.32), 537.3 (0.71)"}, "edge_eV": {"r²SCAN, whole hole": 532.12, "r²SCAN, half a hole": 532.16, "LAK, whole hole": 532.11}, "mean_energy_eV": {"r²SCAN, whole hole": 538.16, "r²SCAN, half a hole": 538.39, "LAK, whole hole": 538.16}}, "absorption_with_the_defect": {"cross-section_in_Mb_at_every_0.5_eV_from_528_eV": {"r²SCAN, whole hole": "0.00 0.00 0.00 0.00 0.00 0.02 0.06 0.12 0.22 0.39 0.75 1.21 1.47 1.33 0.99 0.73 0.60 0.58 0.60 0.62 0.60 0.63 0.65 0.65 0.57 0.46 0.39 0.35 0.32 0.32 0.30 0.26 0.25 0.27 0.30 0.32 0.30 0.29 0.30 0.32 0.36", "r²SCAN, half a hole": "0.00 0.00 0.00 0.00 0.02 0.05 0.09 0.14 0.22 0.36 0.62 0.99 1.40 1.57 1.27 0.95 0.83 0.78 0.76 0.72 0.75 0.81 0.87 0.87 0.74 0.61 0.51 0.44 0.41 0.40 0.34 0.30 0.29 0.33 0.36 0.35 0.33 0.32 0.33 0.37 0.43", "LAK, whole hole": "0.00 0.00 0.00 0.00 0.00 0.02 0.06 0.13 0.22 0.39 0.76 1.19 1.42 1.29 0.97 0.71 0.57 0.55 0.58 0.60 0.58 0.59 0.62 0.62 0.56 0.46 0.39 0.34 0.31 0.31 0.30 0.27 0.25 0.26 0.29 0.31 0.30 0.29 0.30 0.32 0.36"}, "peaks_in_eV_(and_Mb)": {"r²SCAN, whole hole": "534.0 (1.47), 539.2 (0.65)", "r²SCAN, half a hole": "534.4 (1.58), 539.2 (0.88), 545.1 (0.36)", "LAK, whole hole": "534.0 (1.42), 539.3 (0.62)"}, "edge_eV": {"r²SCAN, whole hole": 532.14, "r²SCAN, half a hole": 532.15, "LAK, whole hole": 532.13}, "mean_energy_eV": {"r²SCAN, whole hole": 538.02, "r²SCAN, half a hole": 538.22, "LAK, whole hole": 538.02}}, "change_from_the_perfect_film_eV": {"edge": {"r²SCAN, whole hole": 0.01, "r²SCAN, half a hole": -0.01, "LAK, whole hole": 0.02}, "mean energy": {"r²SCAN, whole hole": -0.14, "r²SCAN, half a hole": -0.17, "LAK, whole hole": -0.14}}, "run_times": ["r²SCAN ground state, with core levels and field gradients, in VASP, 2 runs (167 to 168 atoms): 720 to 746 s each on 16 vCPUs (AMD EPYC, Intel Xeon).", "r²SCAN single point with a core hole, and its absorption at that density, in VASP, 2 runs (167 to 168 atoms): 1,263 to 1,904 s each on 16 vCPUs (Intel Xeon).", "r²SCAN single point with half a core hole, and its absorption at that density, in VASP, 2 runs (167 to 168 atoms): 1,365 to 1,949 s each on 16 vCPUs (AMD EPYC, Intel Xeon).", "LAK single point with a core hole, and its absorption at that density, in VASP, 2 runs (167 to 168 atoms): 1,801 to 1,953 s each on 16 vCPUs (AMD EPYC, Intel Xeon).", "LAK ground state, with core levels and field gradients, in VASP, 2 runs (167 to 168 atoms): 557 to 886 s each on 16 vCPUs (AMD EPYC, Intel Xeon)."]}